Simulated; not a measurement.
{"material": "amorphous AlScO₃ on GaAs", "family": "amorphous insulators on silicon, germanium and other cubic channels", "design": {"channel": "GaAs", "host": "Al", "guest": "Sc", "share": 0.5, "nitrogen": 0}, "what": "one periodic stack of amorphous AlScO₃ and GaAs(001), with two interfaces", "formula": "Al29Ga48Sc29As40O99", "method": "A stack is periodic, with two abrupt interfaces on GaAs(001), and has no native oxide, interlayer, hydrogen or fixed charge. Both of the channel's faces end in Ga. The insulator has just enough extra anions to take the electrons of the faces' cut bonds. The insulator was melted and quenched between the faces by the learned potential PET-MAD, with every mass set to 25 u, under restraints that keep the channel whole, its back bonds free of anions, the anions apart and the film unpolarised. Then r²SCAN relaxed it for up to about eight steps at one k-point, with the channel's inner planes held, and lined up the two sides by the potentials at their atoms. The insulator's edges are medians over 6 cells of the glass alone, which PET-MAD quenched and r²SCAN relaxed. They are from PBE0 with 1/ε∞ of exact exchange, in one snapshot of PET-MAD's zero-point and 300 K vibrations. The channel's edges are HSE06's at r²SCAN's lattice, with the valence edge raised as spin–orbit coupling raises r²SCAN's. The code is our DFT code, but for the channel's lattice and spin–orbit shift and the glass's ε∞, which are VASP's.", "check_against_measurements": {"summary": "This method failed its check, against internal photoemission from one group on 12 channels and photoemission from seven groups on silicon. Between channels, a change in the insulator's conduction edge over the channel's valence edge was 0.68 eV off (root mean square), where 0.5 was allowed and predicting no change gives 0.70. A change of insulator was 0.69 eV off for electrons, against 0.64, and 0.87 for holes, against 0.92. Without silica, both were about twice as far off as predicting no change. Against internal photoemission, the conduction edges of insulators other than silica lay 0.5 eV too low on silicon, on average, and 0.5 eV too high on germanium. Barriers for holes were 0.7 eV too high on average, and Al₂O₃'s and HfO₂'s on silicon 0.9 to 2.3 eV too high. Nine of the alloy channels weren't compared, SiGe among them. The channel's gap, which the barrier for electrons subtracts, is unchecked, as are the density, the permittivity and the bonds.", "properties": {}}, "caveats": ["The potential feels no long-range field, and it sets where the ions near the interface end up, and so the interface's dipole. Melting eight pairs again in r²SCAN moved their mean barriers by up to 0.7 eV, and the standard errors leave that out.", "A stack has a gap if r²SCAN gives it over 0.3 eV at its one k-point. The others are averaged in, and the mean is unsound if they are the majority.", "By our own rule, a cell is partly crystallised if its cations' strongest Bragg peak is over half a perfect crystal's. Glassy ones have 0.15 to 0.4 of it, and some lie between.", "The hybrid's gaps of these glasses can miss those of real films by about 2 eV either way. Silica's is 9.9 eV against a measured 8.9 (Afanas'ev and Stesmans, 2000)."], "against_photoemission": "This very pair wasn't compared. In the check's Al₂O₃ on GaAs, the insulator's conduction edge over the channel's valence edge is 0.12 eV below one group's measured value, and the barrier for holes is 1.19 eV above what follows from that group's gap of the insulator. In the check's AlLaO₃ on GaAs, the insulator's conduction edge over the channel's valence edge is 0.48 eV above one group's measured value, and the barrier for holes is 0.13 eV below what follows from that group's gap of the insulator. This design may miss by another amount.", "this_stack": {"electron_barrier_ev": 2.352, "hole_barrier_ev": 2.95, "r2scan_gap_at_one_k_point_ev": 1.811}, "mean_of_all_stacks": {"electron_barrier_ev": 2.325, "hole_barrier_ev": 2.975, "percent_with_a_gap": 100.0}, "partly_crystallised": false, "strongest_bragg_peak_of_the_cations": 0.164, "mean_atom_of_the_channel_faces": {"bonds_to_insulator_anions": 2.062, "bonds_to_insulator_cations": 0.188, "bonds_along_the_face": 0.0, "share_with_under_four_bonds": 0.062}, "largest_force_left_ev_angstrom": 0.089, "quench_ps": 14.1, "structure_from_learned_potential": {"lattice_angstrom": [[11.336, 0.0, 0.0], [0.0, 11.336, 0.0], [0.0, 0.0, 31.662]], "sites_fractional": [["Ga", 0.0104, 0.9767, 0.4457], ["Ga", 0.287, 0.2771, 0.449], ["Ga", 0.0349, 0.5359, 0.4495], ["Ga", 0.256, 0.749, 0.4499], ["Ga", 0.5346, 0.0413, 0.4547], ["Ga", 0.7318, 0.2372, 0.4363], ["Ga", 0.4941, 0.5121, 0.4507], ["Ga", 0.7849, 0.7747, 0.4508], ["As", 0.1311, 0.3779, 0.4067], ["As", 0.3863, 0.1289, 0.4046], ["As", 0.1359, 0.8677, 0.4002], ["As", 0.3848, 0.6373, 0.4008], ["As", 0.6272, 0.3915, 0.401], ["As", 0.889, 0.1238, 0.4047], ["As", 0.6335, 0.8856, 0.4097], ["As", 0.8888, 0.6359, 0.404], ["Ga", 0.0061, 0.256, 0.3595], ["Ga", 0.2564, 0.0049, 0.3587], ["Ga", 0.0049, 0.7528, 0.3559], ["Ga", 0.2545, 0.5036, 0.3596], ["Ga", 0.5052, 0.2557, 0.3573], ["Ga", 0.7547, 0.0031, 0.3595], ["Ga", 0.5092, 0.761, 0.359], ["Ga", 0.7592, 0.5083, 0.3581], ["As", 0.125, 0.125, 0.3133], ["As", 0.375, 0.375, 0.3133], ["As", 0.125, 0.625, 0.3133], ["As", 0.375, 0.875, 0.3133], ["As", 0.625, 0.125, 0.3133], ["As", 0.875, 0.375, 0.3133], ["As", 0.625, 0.625, 0.3133], ["As", 0.875, 0.875, 0.3133], ["Ga", 0.0, 0.0, 0.2685], ["Ga", 0.25, 0.25, 0.2685], ["Ga", 0.0, 0.5, 0.2685], ["Ga", 0.25, 0.75, 0.2685], ["Ga", 0.5, 0.0, 0.2685], ["Ga", 0.75, 0.25, 0.2685], ["Ga", 0.5, 0.5, 0.2685], ["Ga", 0.75, 0.75, 0.2685], ["As", 0.125, 0.375, 0.2238], ["As", 0.375, 0.125, 0.2238], ["As", 0.125, 0.875, 0.2238], ["As", 0.375, 0.625, 0.2238], ["As", 0.625, 0.375, 0.2238], ["As", 0.875, 0.125, 0.2238], ["As", 0.625, 0.875, 0.2238], ["As", 0.875, 0.625, 0.2238], ["Ga", 0.0, 0.25, 0.179], ["Ga", 0.25, 0.0, 0.179], ["Ga", 0.0, 0.75, 0.179], ["Ga", 0.25, 0.5, 0.179], ["Ga", 0.5, 0.25, 0.179], ["Ga", 0.75, 0.0, 0.179], ["Ga", 0.5, 0.75, 0.179], ["Ga", 0.75, 0.5, 0.179], ["As", 0.125, 0.125, 0.1343], ["As", 0.375, 0.375, 0.1343], ["As", 0.125, 0.625, 0.1343], ["As", 0.375, 0.875, 0.1343], ["As", 0.625, 0.125, 0.1343], ["As", 0.875, 0.375, 0.1343], ["As", 0.625, 0.625, 0.1343], ["As", 0.875, 0.875, 0.1343], ["Ga", 0.9975, 0.9989, 0.0921], ["Ga", 0.2537, 0.2501, 0.0889], ["Ga", 0.9916, 0.5094, 0.0861], ["Ga", 0.2472, 0.7505, 0.0924], ["Ga", 0.5063, 0.0039, 0.0854], ["Ga", 0.7458, 0.2558, 0.0881], ["Ga", 0.5042, 0.5007, 0.0888], ["Ga", 0.745, 0.7509, 0.0849], ["As", 0.1221, 0.3729, 0.0429], ["As", 0.3886, 0.1437, 0.0408], ["As", 0.1195, 0.8715, 0.0495], ["As", 0.3751, 0.6345, 0.0492], ["As", 0.6357, 0.3911, 0.04], ["As", 0.8731, 0.1208, 0.0478], ["As", 0.6251, 0.8801, 0.0344], ["As", 0.8677, 0.6341, 0.0355], ["Ga", 0.037, 0.1983, 0.0076], ["Ga", 0.2566, 0.9971, 0.0126], ["Ga", 0.9803, 0.791, 0.9952], ["Ga", 0.2553, 0.5035, 0.0063], ["Ga", 0.4881, 0.307, 0.9932], ["Ga", 0.7756, 0.0038, 0.9917], ["Ga", 0.4558, 0.7808, 0.997], ["Ga", 0.7549, 0.5034, 0.9803], ["O", 0.6572, 0.5883, 0.9472], ["Sc", 0.8899, 0.8955, 0.5379], ["O", 0.8795, 0.436, 0.7176], ["O", 0.2724, 0.2121, 0.7809], ["Sc", 0.008, 0.0205, 0.6923], ["Al", 0.2379, 0.3135, 0.739], ["O", 0.9803, 0.3124, 0.574], ["O", 0.5673, 0.1092, 0.7911], ["O", 0.3783, 0.098, 0.8695], ["Sc", 0.6283, 0.0684, 0.5553], ["O", 0.2178, 0.99, 0.8215], ["Sc", 0.6562, 0.5541, 0.6424], ["O", 0.5975, 0.4557, 0.4978], ["O", 0.2584, 0.2627, 0.6874], ["O", 0.7649, 0.3405, 0.9512], ["Al", 0.088, 0.4213, 0.6077], ["O", 0.9766, 0.1997, 0.9529], ["Al", 0.9573, 0.6397, 0.9145], ["Al", 0.0134, 0.3643, 0.5216], ["Sc", 0.7724, 0.3978, 0.8208], ["O", 0.333, 0.2093, 0.5028], ["Al", 0.0464, 0.4309, 0.8424], ["O", 0.3105, 0.4443, 0.7555], ["O", 0.6929, 0.4855, 0.8689], ["Sc", 0.6337, 0.2533, 0.6232], ["O", 0.125, 0.1326, 0.8857], ["Al", 0.0002, 0.168, 0.8571], ["O", 0.3481, 0.9215, 0.5717], ["O", 0.0389, 0.5679, 0.873], ["O", 0.2131, 0.3226, 0.602], ["Al", 0.4273, 0.6676, 0.8596], ["Al", 0.0325, 0.4608, 0.7067], ["Sc", 0.6023, 0.6172, 0.5251], ["O", 0.5217, 0.7572, 0.5576], ["O", 0.4847, 0.1595, 0.7076], ["O", 0.6693, 0.591, 0.7032], ["Al", 0.3897, 0.5576, 0.9421], ["Al", 0.7932, 0.556, 0.7349], ["O", 0.0712, 0.7415, 0.6232], ["O", 0.9434, 0.4203, 0.8017], ["O", 0.64, 0.7741, 0.7836], ["O", 0.2364, 0.8027, 0.7629], ["O", 0.8839, 0.8977, 0.473], ["O", 0.68, 0.241, 0.8722], ["Al", 0.1741, 0.6095, 0.8473], ["Sc", 0.9263, 0.353, 0.9326], ["O", 0.7616, 0.162, 0.585], ["O", 0.7341, 0.3944, 0.6361], ["O", 0.8318, 0.7104, 0.8905], ["Al", 0.9542, 0.2846, 0.7675], ["O", 0.1373, 0.6318, 0.7952], ["Sc", 0.4468, 0.7346, 0.6684], ["O", 0.9447, 0.4867, 0.4962], ["O", 0.1695, 0.6163, 0.4702], ["O", 0.2737, 0.6954, 0.8752], ["O", 0.7301, 0.9014, 0.5644], ["O", 0.9254, 0.8285, 0.804], ["O", 0.909, 0.5231, 0.9467], ["Sc", 0.8696, 0.2947, 0.6695], ["Al", 0.1616, 0.1004, 0.7856], ["O", 0.2642, 0.6705, 0.5554], ["O", 0.7237, 0.1698, 0.6724], ["Sc", 0.7637, 0.1181, 0.7351], ["O", 0.7452, 0.6871, 0.498], ["Sc", 0.5475, 0.385, 0.8836], ["Sc", 0.2739, 0.6346, 0.7433], ["O", 0.5826, 0.7057, 0.8674], ["Al", 0.4102, 0.9888, 0.6185], ["O", 0.1685, 0.3899, 0.5197], ["O", 0.836, 0.9588, 0.6974], ["O", 0.5375, 0.2819, 0.9377], ["O", 0.9719, 0.3194, 0.8724], ["Sc", 0.3639, 0.454, 0.616], ["O", 0.2669, 0.7311, 0.6835], ["O", 0.7064, 0.5083, 0.779], ["Sc", 0.1745, 0.1592, 0.6311], ["O", 0.7167, 0.6359, 0.5816], ["O", 0.9122, 0.9266, 0.9688], ["Sc", 0.2485, 0.9168, 0.7068], ["Al", 0.3204, 0.8886, 0.7971], ["Al", 0.5863, 0.8288, 0.8325], ["O", 0.686, 0.9319, 0.852], ["Sc", 0.3074, 0.0181, 0.5184], ["O", 0.0968, 0.6004, 0.7113], ["O", 0.6289, 0.9667, 0.7221], ["O", 0.5641, 0.0274, 0.6126], ["O", 0.4158, 0.5891, 0.8091], ["Al", 0.6497, 0.7846, 0.5883], ["O", 0.7076, 0.0838, 0.9498], ["O", 0.0615, 0.8372, 0.7072], ["O", 0.3159, 0.843, 0.4933], ["O", 0.1408, 0.0833, 0.9848], ["O", 0.5574, 0.2306, 0.5629], ["O", 0.7963, 0.01, 0.7829], ["O", 0.0483, 0.7385, 0.9433], ["Al", 0.3718, 0.7819, 0.5425], ["Sc", 0.5018, 0.3112, 0.5138], ["O", 0.9218, 0.1916, 0.7214], ["O", 0.4907, 0.0162, 0.5098], ["O", 0.3509, 0.1284, 0.6271], ["O", 0.4272, 0.7086, 0.9451], ["Sc", 0.678, 0.9705, 0.6625], ["O", 0.205, 0.5344, 0.6225], ["O", 0.6275, 0.1741, 0.4742], ["O", 0.3797, 0.9773, 0.7569], ["Al", 0.1383, 0.6463, 0.5892], ["O", 0.1592, 0.0052, 0.6584], ["Al", 0.345, 0.4467, 0.8104], ["O", 0.3251, 0.8765, 0.9817], ["Sc", 0.4179, 0.1752, 0.8185], ["O", 0.1841, 0.9276, 0.9115], ["Al", 0.509, 0.0466, 0.7422], ["O", 0.2365, 0.5839, 0.9551], ["O", 0.3762, 0.4068, 0.4664], ["O", 0.796, 0.2436, 0.7886], ["O", 0.0002, 0.2328, 0.4939], ["O", 0.1879, 0.1382, 0.5564], ["O", 0.0369, 0.1841, 0.8034], ["O", 0.97, 0.7488, 0.5423], ["O", 0.4021, 0.907, 0.6651], ["O", 0.4502, 0.3458, 0.8308], ["O", 0.4375, 0.5253, 0.8911], ["O", 0.4292, 0.8268, 0.8306], ["Al", 0.3992, 0.221, 0.6695], ["Sc", 0.7831, 0.8546, 0.7531], ["Sc", 0.7163, 0.103, 0.8293], ["Sc", 0.0317, 0.7438, 0.7634], ["O", 0.3914, 0.4346, 0.9779], ["O", 0.6274, 0.7983, 0.6429], ["Sc", 0.287, 0.5295, 0.5121], ["O", 0.3785, 0.4042, 0.5531], ["O", 0.206, 0.4508, 0.8394], ["O", 0.9772, 0.1579, 0.6388], ["Sc", 0.8555, 0.8798, 0.8565], ["Al", 0.1125, 0.7216, 0.674], ["Sc", 0.8856, 0.6078, 0.5434], ["Al", 0.9137, 0.1715, 0.5877], ["Sc", 0.5672, 0.6212, 0.7652], ["O", 0.4832, 0.5844, 0.6317], ["O", 0.9045, 0.0511, 0.8702], ["Sc", 0.0431, 0.0337, 0.9346], ["O", 0.0874, 0.3521, 0.7418], ["O", 0.96, 0.0529, 0.5545], ["O", 0.4387, 0.6224, 0.4966], ["Sc", 0.2387, 0.7688, 0.9362], ["O", 0.0304, 0.536, 0.5735], ["O", 0.1306, 0.0386, 0.738], ["O", 0.4448, 0.6698, 0.7262], ["Al", 0.2574, 0.286, 0.5488], ["Al", 0.6939, 0.6263, 0.8954], ["O", 0.4757, 0.334, 0.6429], ["Al", 0.6807, 0.22, 0.9299], ["O", 0.0182, 0.3995, 0.6562], ["Al", 0.2414, 0.0338, 0.876], ["Al", 0.0656, 0.119, 0.5214], ["O", 0.1243, 0.017, 0.4861], ["O", 0.8688, 0.6899, 0.7411]]}, "structure_after_r2scan": {"lattice_angstrom": [[11.336, 0.0, 0.0], [0.0, 11.336, 0.0], [0.0, 0.0, 31.662]], "sites_fractional": [["Ga", 0.9976, 0.965, 0.4458], ["Ga", 0.275, 0.2637, 0.4486], ["Ga", 0.0232, 0.5225, 0.4492], ["Ga", 0.2429, 0.7348, 0.4496], ["Ga", 0.5247, 0.0317, 0.4538], ["Ga", 0.7234, 0.2287, 0.438], ["Ga", 0.483, 0.4971, 0.4512], ["Ga", 0.7739, 0.7629, 0.4507], ["As", 0.1247, 0.3705, 0.4063], ["As", 0.3804, 0.1226, 0.4038], ["As", 0.1292, 0.8612, 0.4005], ["As", 0.3795, 0.6296, 0.4019], ["As", 0.6232, 0.3851, 0.4019], ["As", 0.8819, 0.1178, 0.4056], ["As", 0.6278, 0.8791, 0.4092], ["As", 0.8829, 0.6293, 0.4039], ["Ga", 0.0002, 0.2501, 0.3595], ["Ga", 0.2508, 0.9992, 0.3586], ["Ga", 0.9998, 0.7478, 0.3559], ["Ga", 0.2503, 0.4992, 0.3597], ["Ga", 0.5014, 0.2515, 0.3576], ["Ga", 0.7504, 0.999, 0.3596], ["Ga", 0.5038, 0.7556, 0.3593], ["Ga", 0.7548, 0.5037, 0.3583], ["As", 0.125, 0.125, 0.3133], ["As", 0.375, 0.375, 0.3133], ["As", 0.125, 0.625, 0.3133], ["As", 0.375, 0.875, 0.3133], ["As", 0.625, 0.125, 0.3133], ["As", 0.875, 0.375, 0.3133], ["As", 0.625, 0.625, 0.3133], ["As", 0.875, 0.875, 0.3133], ["Ga", 0.0, 0.0, 0.2685], ["Ga", 0.25, 0.25, 0.2685], ["Ga", 0.0, 0.5, 0.2685], ["Ga", 0.25, 0.75, 0.2685], ["Ga", 0.5, 0.0, 0.2685], ["Ga", 0.75, 0.25, 0.2685], ["Ga", 0.5, 0.5, 0.2685], ["Ga", 0.75, 0.75, 0.2685], ["As", 0.125, 0.375, 0.2238], ["As", 0.375, 0.125, 0.2238], ["As", 0.125, 0.875, 0.2238], ["As", 0.375, 0.625, 0.2238], ["As", 0.625, 0.375, 0.2238], ["As", 0.875, 0.125, 0.2238], ["As", 0.625, 0.875, 0.2238], ["As", 0.875, 0.625, 0.2238], ["Ga", 0.0, 0.25, 0.179], ["Ga", 0.25, 0.0, 0.179], ["Ga", 0.0, 0.75, 0.179], ["Ga", 0.25, 0.5, 0.179], ["Ga", 0.5, 0.25, 0.179], ["Ga", 0.75, 0.0, 0.179], ["Ga", 0.5, 0.75, 0.179], ["Ga", 0.75, 0.5, 0.179], ["As", 0.125, 0.125, 0.1343], ["As", 0.375, 0.375, 0.1343], ["As", 0.125, 0.625, 0.1343], ["As", 0.375, 0.875, 0.1343], ["As", 0.625, 0.125, 0.1343], ["As", 0.875, 0.375, 0.1343], ["As", 0.625, 0.625, 0.1343], ["As", 0.875, 0.875, 0.1343], ["Ga", 0.9973, 0.9974, 0.0918], ["Ga", 0.2533, 0.2487, 0.0896], ["Ga", 0.9894, 0.5092, 0.0867], ["Ga", 0.2475, 0.7497, 0.0923], ["Ga", 0.5063, 0.0014, 0.0858], ["Ga", 0.7469, 0.2538, 0.0883], ["Ga", 0.5057, 0.499, 0.0889], ["Ga", 0.7447, 0.75, 0.0852], ["As", 0.1174, 0.3685, 0.0449], ["As", 0.3848, 0.1376, 0.0417], ["As", 0.1143, 0.8642, 0.049], ["As", 0.376, 0.6314, 0.0496], ["As", 0.6309, 0.3824, 0.0398], ["As", 0.8694, 0.1166, 0.0479], ["As", 0.6204, 0.8744, 0.0346], ["As", 0.8614, 0.6269, 0.0366], ["Ga", 0.0342, 0.1959, 0.0089], ["Ga", 0.2539, 0.9891, 0.0132], ["Ga", 0.9725, 0.7794, 0.9955], ["Ga", 0.2522, 0.4973, 0.01], ["Ga", 0.4786, 0.2955, 0.9943], ["Ga", 0.7691, 0.9971, 0.9928], ["Ga", 0.4502, 0.7732, 0.9953], ["Ga", 0.739, 0.4875, 0.9794], ["O", 0.6369, 0.5709, 0.9472], ["Sc", 0.8722, 0.8762, 0.5381], ["O", 0.8535, 0.4103, 0.7177], ["O", 0.2452, 0.1899, 0.7808], ["Sc", 0.9832, 0.9978, 0.6923], ["Al", 0.2111, 0.2921, 0.7392], ["O", 0.9609, 0.2922, 0.5729], ["O", 0.5393, 0.0834, 0.7917], ["O", 0.3504, 0.0842, 0.8696], ["Sc", 0.607, 0.0453, 0.5554], ["O", 0.1935, 0.9677, 0.8213], ["Sc", 0.6327, 0.5295, 0.6423], ["O", 0.5817, 0.44, 0.5001], ["O", 0.2334, 0.2443, 0.6875], ["O", 0.7521, 0.3246, 0.9497], ["Al", 0.0652, 0.3995, 0.6074], ["O", 0.9724, 0.1938, 0.9546], ["Al", 0.9369, 0.6247, 0.9155], ["Al", 0.997, 0.3461, 0.5204], ["Sc", 0.7454, 0.3726, 0.8214], ["O", 0.3158, 0.1929, 0.5025], ["Al", 0.0212, 0.4113, 0.8415], ["O", 0.2838, 0.4223, 0.7562], ["O", 0.6699, 0.4664, 0.8692], ["Sc", 0.6074, 0.2273, 0.6232], ["O", 0.0925, 0.1043, 0.8843], ["Al", 0.9695, 0.1471, 0.8559], ["O", 0.3312, 0.9032, 0.5713], ["O", 0.0157, 0.5447, 0.8749], ["O", 0.1917, 0.3017, 0.6018], ["Al", 0.4041, 0.6471, 0.8596], ["Al", 0.0059, 0.4377, 0.7063], ["Sc", 0.5856, 0.6032, 0.525], ["O", 0.5035, 0.7387, 0.5592], ["O", 0.4579, 0.1402, 0.7096], ["O", 0.6434, 0.5654, 0.7034], ["Al", 0.3804, 0.5461, 0.9438], ["Al", 0.7667, 0.5298, 0.7352], ["O", 0.0496, 0.7192, 0.623], ["O", 0.9158, 0.3975, 0.8016], ["O", 0.6149, 0.7503, 0.7828], ["O", 0.209, 0.7775, 0.7633], ["O", 0.8719, 0.8852, 0.4734], ["O", 0.6567, 0.225, 0.8711], ["Al", 0.1507, 0.588, 0.8489], ["Sc", 0.9138, 0.3416, 0.9322], ["O", 0.7396, 0.1415, 0.5845], ["O", 0.7086, 0.3689, 0.6367], ["O", 0.8103, 0.693, 0.891], ["Al", 0.9275, 0.2621, 0.7669], ["O", 0.1087, 0.608, 0.7971], ["Sc", 0.4239, 0.711, 0.6687], ["O", 0.9297, 0.4693, 0.4948], ["O", 0.1573, 0.6023, 0.4703], ["O", 0.2511, 0.675, 0.8762], ["O", 0.7129, 0.8808, 0.5663], ["O", 0.9003, 0.8062, 0.8031], ["O", 0.8899, 0.5105, 0.949], ["Sc", 0.8439, 0.2699, 0.6688], ["Al", 0.1351, 0.0778, 0.7854], ["O", 0.2463, 0.6504, 0.5565], ["O", 0.6988, 0.1435, 0.6721], ["Sc", 0.7372, 0.0946, 0.7353], ["O", 0.7299, 0.6745, 0.4976], ["Sc", 0.5239, 0.3662, 0.8836], ["Sc", 0.2485, 0.6112, 0.7432], ["O", 0.5598, 0.6842, 0.8663], ["Al", 0.3894, 0.9673, 0.6188], ["O", 0.1518, 0.372, 0.5195], ["O", 0.8118, 0.9344, 0.6979], ["O", 0.5232, 0.2668, 0.9388], ["O", 0.9499, 0.2984, 0.8721], ["Sc", 0.3405, 0.4312, 0.6164], ["O", 0.2424, 0.7079, 0.684], ["O", 0.6792, 0.4824, 0.779], ["Sc", 0.1513, 0.1349, 0.6286], ["O", 0.6964, 0.6146, 0.5817], ["O", 0.9073, 0.9195, 0.9712], ["Sc", 0.2232, 0.8932, 0.706], ["Al", 0.2944, 0.865, 0.7965], ["Al", 0.5609, 0.8068, 0.8313], ["O", 0.6589, 0.9087, 0.8521], ["Sc", 0.2925, 0.9989, 0.5173], ["O", 0.071, 0.5771, 0.7115], ["O", 0.6028, 0.9454, 0.7217], ["O", 0.5427, 0.0079, 0.6134], ["O", 0.3899, 0.5669, 0.8098], ["Al", 0.6319, 0.7632, 0.5896], ["O", 0.7003, 0.072, 0.9499], ["O", 0.0362, 0.8136, 0.7068], ["O", 0.2996, 0.8254, 0.4942], ["O", 0.1402, 0.0822, 0.9867], ["O", 0.533, 0.2063, 0.563], ["O", 0.7671, 0.9839, 0.7824], ["O", 0.0321, 0.7222, 0.9433], ["Al", 0.3545, 0.7612, 0.5428], ["Sc", 0.4859, 0.2931, 0.5137], ["O", 0.896, 0.1675, 0.7211], ["O", 0.4775, 0.9997, 0.5082], ["O", 0.3277, 0.1051, 0.6288], ["O", 0.4155, 0.6982, 0.944], ["Sc", 0.6563, 0.9487, 0.6626], ["O", 0.1818, 0.5123, 0.623], ["O", 0.614, 0.1653, 0.474], ["O", 0.3532, 0.9512, 0.7557], ["Al", 0.118, 0.6246, 0.589], ["O", 0.1339, 0.9838, 0.6583], ["Al", 0.3191, 0.425, 0.8108], ["O", 0.3193, 0.8675, 0.9821], ["Sc", 0.3924, 0.1556, 0.8179], ["O", 0.1711, 0.9141, 0.9148], ["Al", 0.4825, 0.0232, 0.7424], ["O", 0.2284, 0.5754, 0.959], ["O", 0.3651, 0.3917, 0.4669], ["O", 0.7704, 0.2195, 0.788], ["O", 0.9849, 0.2134, 0.4935], ["O", 0.1722, 0.119, 0.5568], ["O", 0.0107, 0.1617, 0.8026], ["O", 0.9516, 0.7292, 0.5418], ["O", 0.3782, 0.8834, 0.6648], ["O", 0.425, 0.3258, 0.8311], ["O", 0.417, 0.5079, 0.8923], ["O", 0.4038, 0.8048, 0.8301], ["Al", 0.3735, 0.1997, 0.6707], ["Sc", 0.7583, 0.8292, 0.7521], ["Sc", 0.6938, 0.0801, 0.8299], ["Sc", 0.0067, 0.719, 0.7634], ["O", 0.3847, 0.426, 0.9808], ["O", 0.6057, 0.7757, 0.6439], ["Sc", 0.2719, 0.5121, 0.5118], ["O", 0.3603, 0.3843, 0.5538], ["O", 0.1816, 0.429, 0.8404], ["O", 0.9529, 0.137, 0.6379], ["Sc", 0.8287, 0.8612, 0.8549], ["Al", 0.0881, 0.6977, 0.6739], ["Sc", 0.8667, 0.5885, 0.5418], ["Al", 0.8914, 0.1526, 0.5864], ["Sc", 0.5418, 0.5963, 0.7653], ["O", 0.46, 0.5613, 0.6325], ["O", 0.8619, 0.0389, 0.8645], ["Sc", 0.0375, 0.0239, 0.9398], ["O", 0.0606, 0.3297, 0.7416], ["O", 0.9427, 0.0347, 0.5542], ["O", 0.4212, 0.6075, 0.498], ["Sc", 0.2273, 0.7547, 0.9374], ["O", 0.0092, 0.5153, 0.5731], ["O", 0.1054, 0.0137, 0.7382], ["O", 0.4187, 0.6439, 0.7263], ["Al", 0.2405, 0.2679, 0.5484], ["Al", 0.6719, 0.6078, 0.895], ["O", 0.4512, 0.3102, 0.6433], ["Al", 0.6663, 0.2058, 0.9289], ["O", 0.9923, 0.3782, 0.6556], ["Al", 0.2169, 0.0141, 0.8753], ["Al", 0.05, 0.1005, 0.5216], ["O", 0.1118, 0.9993, 0.4869], ["O", 0.8426, 0.6633, 0.7416]]}, "definitions": "The barrier for holes is the channel's valence edge less the insulator's, and that for electrons is the insulator's conduction edge less the channel's. By our own rule, the glass's valence edge passes over one filled level for every 20 anions, which in oxides usually puts it 0.2 to 0.7 eV under the highest, and with nitrogen can put it further. Its conduction edge passes over up to as many empty levels that are spread over fewer than ten atoms.", "run_times": ["r²SCAN and HSE06 on the channel's crystal in our DFT code (8 atoms): 46 s on 16 vCPUs (Intel Xeon).", "melt, quench and vibrations of the glass with PET-MAD, 6 runs (115 atoms): 2,733 to 3,621 s each on 4 vCPUs (AMD EPYC).", "r²SCAN relaxation of the glass in our DFT code, 6 runs (115 atoms): 91 to 997 s each on 16 vCPUs (AMD EPYC, Intel Xeon).", "levels of the glass in our DFT code, once with HSE06 and twice with dielectric-dependent PBE0, 6 runs (115 atoms): 231 to 349 s each on 16 vCPUs (AMD EPYC, Intel Xeon).", "melt and quench of the insulator on the channel with PET-MAD, 10 runs (245 atoms): 588 to 1,411 s each on 16 vCPUs (AMD EPYC, Intel Xeon).", "r²SCAN relaxation of the stack in our DFT code, 10 runs (245 atoms): 208 to 776 s each on 16 vCPUs (AMD EPYC, Intel Xeon)."]}